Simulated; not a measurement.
{"title": "Ti dissolved in Mo₂C", "series": ["Guests in Mo₂C, between the sites", "Guests in Mo₂C, on the Mo site", "Ti in conducting carbides, between the sites", "Ti in conducting carbides, on a metal's site"], "method": "Plane-wave PAW DFT in our DFT code, in a neutral periodic cell of the ideal crystal, of fixed size, at 0 K, with no zero-point energy or spin–orbit coupling. The learned potential PET-OMat-S 1.0 proposed starting structures, and gives none of the values. r²SCAN relaxed them with quicker settings: a 2×2×2 k-mesh, a smearing of 0.2 eV, coarser grids, larger cores for a host's late metals, and plane waves that fade out around 390 eV. r²SCAN's energies are single points at those structures, on a 6×6×5 mesh (interpolated from a coarser one) with that cutoff at 450 eV and a search for lower electronic and magnetic states, and are extrapolated from a smearing of 0.1 eV to none. PBEsol, RPBE and optB86b-vdW gave single points on the coarse mesh, with spin only where r²SCAN has moments and with those structures stretched to each one's own lattice, and take r²SCAN's correction for the mesh.", "definitions": "A solution energy is that of putting one guest atom in the crystal, and is positive where that costs energy. The guest comes from hexagonal close-packed Ti. A removed host atom goes to a reservoir at either of two limits. Each is where the host meets that pure element (body-centred cubic Mo; diamond) or, if that comes first, where the other element's vacancies cost nothing. Each method has its own limits, which are named as in r²SCAN. These are outer bounds, which ignore antisites, the host's other compounds and any that the guest would form. A relaxation volume is by how much the defect would swell the crystal at a fixed shape (which the bulk modulus also assumes), from the cell's pressure. The strain energy is roughly what that swelling would take off the solution energy, and hasn't been taken off. A route's highest saddle includes the making of any vacancy, and so is its activation energy in equilibrium, along its easiest direction. Routes and sites that aren't listed aren't compared, and may be lower.", "known_errors": "These solution energies haven't been checked against measurements. Interstitials' barriers in compounds haven't been checked against measurements. In compounds, activation energies were on average 51% off the measured ones, and 9 of 10 were too high. That misses our mark for the values. In tests, a final mesh 1.6 times as dense moved 9 solution energies by 0.03 eV on average (0.9% of their size, and 0.06 eV at most). Cells of twice the size moved 15 solution energies by 0.05 eV on average (1.4% of their size, and 0.19 eV at most). VASP in our DFT code's place moved 9 solution energies by 0.01 eV on average (0.3% of their size, and 0.03 eV at most).", "host": {"name": "Mo₂C", "structure": "anti-α-PbO₂ type", "space_group": "Pbcn (60)", "r²SCAN lattice constants, Å": [4.725, 6.052, 5.209], "r²SCAN bulk modulus, GPa": 308, "supercell": "144 sites, at least 12.05 Å from their images", "formation energy, eV per atom": {"r²SCAN": -0.17, "PBEsol": -0.2, "RPBE": -0.18, "optB86b-vdW": -0.19}, "r²SCAN mean Bader charges, e": {"Mo": 0.8, "C": -1.61}, "r²SCAN chemical potentials, in eV from the pure elements'": {"Mo-rich": {"Mo": 0.0, "C": -0.51}, "C-rich": {"Mo": -0.25, "C": 0.0}}}, "sites": {"on the Mo site": {"solution energy, eV": {"against pure Mo": {"r²SCAN": -1.52, "PBEsol": -1.35, "RPBE": -1.3, "optB86b-vdW": -1.37}, "Mo-rich": {"r²SCAN": -1.52, "PBEsol": -1.35, "RPBE": -1.3, "optB86b-vdW": -1.37}, "C-rich": {"r²SCAN": -1.78, "PBEsol": -1.65, "RPBE": -1.58, "optB86b-vdW": -1.65}}, "agreement": "r²SCAN, PBEsol, RPBE and optB86b-vdW put its value against pure Mo from -1.52 to -1.30 eV, a spread of 14% of r²SCAN's value.", "in r²SCAN": {"guest's nearest atoms' distances, Å": {"C": [2.1, 2.11, 2.13]}, "guest's Bader charge, e": 1.48, "guest's Bader volume, Å³": 9.3, "guest's moment, μB": 0.0, "relaxation volume, Å³": 0.0, "those distances in the perfect crystal, Å": {"C": [2.1, 2.1, 2.13]}, "guest's distance from the site, Å": 0.03, "largest move of a host atom, Å": 0.02, "strain energy of the fixed cell, eV": 0.0, "atoms around the guest (x y z from it, Å)": "C -1.22 -0.02 1.71; C -1.22 1.47 -0.90; C 1.13 -1.56 -0.91; Mo 2.31 1.48 0.82; Mo 2.29 -0.02 -1.79; Mo 2.34 -1.57 0.80; Mo -2.41 1.46 0.82; Mo -2.39 -1.56 0.82; Mo -0.03 1.46 2.60; Mo -0.04 1.47 -2.62; Mo -0.07 3.02 -0.01; Mo -2.44 0.01 -1.79; Mo -0.08 -1.57 2.61; Mo -0.06 -3.05 -0.02; Mo -0.06 -1.57 -2.62"}}, "added, as an interstitial": {"solution energy, eV": {"r²SCAN": 4.12, "PBEsol": 4.13, "RPBE": 4.24, "optB86b-vdW": 3.94}, "agreement": "r²SCAN, PBEsol, RPBE and optB86b-vdW put it from 3.94 to 4.24 eV, a spread of 7% of r²SCAN's value.", "in r²SCAN": {"form": "The guest lies off the sites, 1.59 Å from the nearest. Empty or shared site: Mo (1.6 Å from the guest). An atom of Mo (2.3 Å from the guest) lies off the sites, 2.21 Å from an atom of C.", "guest's nearest atoms' distances, Å": {"C": [2.26, 2.35, 2.35, 2.36], "Mo": [2.33, 2.35, 2.46, 2.57, 2.59, 2.73]}, "guest's Bader charge, e": 1.14, "guest's Bader volume, Å³": 8.6, "guest's moment, μB": 0.0, "relaxation volume, Å³": 14.1, "atoms around the guest (x y z from it, Å)": "C -2.18 0.46 -0.37; Mo -1.66 -1.44 0.77; C 2.27 0.50 -0.35; Mo 1.54 0.49 1.70; C -0.01 -0.95 2.15; C 0.03 -2.33 -0.40; Mo 1.49 -1.17 -1.57; Mo -1.23 2.21 0.45; Mo -1.14 0.58 -2.25; Mo 1.22 2.08 -1.29; Mo 1.20 -2.45 1.31; C 0.04 -0.98 -3.06; Mo -1.09 0.57 3.06; Mo -1.14 -2.43 -2.10", "strain energy of the fixed cell, eV": 0.11}}}, "compared": {"Mo-rich": {"lowest of these sites": {"r²SCAN": "Mo site", "PBEsol": "Mo site", "RPBE": "Mo site", "optB86b-vdW": "Mo site"}, "each route's highest saddle over the guest on its lowest site, eV": {"as an interstitial": {"r²SCAN": 6.66, "PBEsol": 6.5, "RPBE": 6.46, "optB86b-vdW": 6.32}, "by Mo vacancies": {"r²SCAN": 5.17, "PBEsol": 5.7, "RPBE": 5.05, "optB86b-vdW": 5.42}}, "lowest of these routes": {"r²SCAN": "by Mo vacancies", "PBEsol": "by Mo vacancies", "RPBE": "by Mo vacancies", "optB86b-vdW": "by Mo vacancies"}}, "C-rich": {"lowest of these sites": {"r²SCAN": "Mo site", "PBEsol": "Mo site", "RPBE": "Mo site", "optB86b-vdW": "Mo site"}, "each route's highest saddle over the guest on its lowest site, eV": {"as an interstitial": {"r²SCAN": 6.91, "PBEsol": 6.81, "RPBE": 6.74, "optB86b-vdW": 6.6}, "by Mo vacancies": {"r²SCAN": 4.92, "PBEsol": 5.4, "RPBE": 4.78, "optB86b-vdW": 5.14}}, "lowest of these routes": {"r²SCAN": "by Mo vacancies", "PBEsol": "by Mo vacancies", "RPBE": "by Mo vacancies", "optB86b-vdW": "by Mo vacancies"}}}, "run_times": ["r²SCAN relaxation of the perfect supercell, in our DFT code (144 atoms): 133 s on 16 vCPUs (AMD EPYC).", "r²SCAN single points at the full cutoff, on the fine mesh with a search for lower electronic states, and on the coarse mesh, in our DFT code, 8 runs (144 to 145 atoms): 662 to 1,862 s each on 32 vCPUs (AMD EPYC, AMD EPYC 9755, Intel Xeon).", "single points in PBEsol, RPBE, optB86b-vdW, in our DFT code, 3 runs (144 to 145 atoms): 395 to 4,467 s each on 8 vCPUs (AMD EPYC, Intel Xeon).", "relaxations of a reference crystal or molecule in each functional, in our DFT code, 8 runs (1 to 12 atoms): 5 to 66 s each on 8 vCPUs (AMD EPYC, Intel Xeon).", "a search for single sites' forms with the learned potential PET-OMat-S 1.0, which only proposes structures (144 atoms): 62 s on 4 vCPUs (AMD EPYC).", "r²SCAN relaxations of one site, in our DFT code (144 atoms): 529 s on 8 vCPUs (Intel Xeon).", "a search for forms and paths with the learned potential PET-OMat-S 1.0, which only proposes structures, 2 runs (145 atoms): 1,007 to 2,430 s each on 8 vCPUs (AMD EPYC, Intel Xeon).", "a stretch of the search for the lowest path, which is many r²SCAN relaxations and elastic bands, in our DFT code, 7 runs (145 atoms): 1,618 to 4,139 s each on 16 vCPUs (AMD EPYC, Intel Xeon).", "single points in HSE06, in our DFT code (145 atoms): 78 s on one H100."]}